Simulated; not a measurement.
{"formula": "Sr5Mg19Si12", "space_group": "P-62m", "property": "band gap", "method": {"name": "HSE06, without phonons or spin–orbit coupling", "program": "dft", "known_error": "In our tests HSE06 closed several narrow gaps, of up to 0.3 eV, and an optical one of 0.75 eV. A zero can also be false where the real crystal has a lower symmetry."}, "caution": "The crystal's structure or ground state is in some doubt; see the notes after the results.", "structure": {"cell": {"a": 14.508, "c": 4.379}, "sites": [["Sr", "2c", "1/3", "2/3", 0], ["Sr", "3g", 0.1858, 0, 0.5], ["Mg", "1a", 0, 0, 0], ["Mg", "3f", 0.5546, 0, 0], ["Mg", "3g", 0.7177, 0, 0.5], ["Mg", "6j", 0.1753, 0.8002, 0], ["Mg", "6k", 0.1243, 0.4817, 0.5], ["Si", "3f", 0.365, 0, 0], ["Si", "3f", 0.8246, 0, 0], ["Si", "6k", 0.1678, 0.6858, 0.5]], "relaxed_in": "r²SCAN", "starting_structure": "a calculated one from the Open Quantum Materials Database"}, "values": {"band_gap_eV": 0.0}, "ground_state": {"method": "r²SCAN", "program": "dft", "energy_above_hull_meV_per_atom": 0, "band_gap_eV": 0.0, "magnetic_order": "none"}, "notes_on_the_results": {"notes": ["The valence and conduction bands overlap, by at least 0.05 eV.", "The remaining notes are on the crystal's structure and ground state.", "The ground state's bands, in r²SCAN, touch or overlap only slightly, and that functional can close a real gap."]}, "run_times": {"this_property": ["HSE06 single point with band energies (36 atoms, 20 k-points, bands at 6 k-points): 2.3 min on 32 vCPUs (Intel Xeon)."]}}